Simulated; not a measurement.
{"formula": "SrNiCoF6", "space_group": "P-31c", "property": "effective masses", "method": {"name": "r²SCAN+U without spin–orbit coupling or phonons, as the bare bands' conductivity masses, averaged over each edge's carriers at 300 K", "program": "The DFT code and BoltzTraP2 26.3.1"}, "notes": ["A carrier's mass is the harmonic mean over directions.", "The distance to the next band is the least at one k-point, among the states within 0.1 eV of the edge.", "A density-of-states mass is that of one band with both spins which would hold as many carriers.", "The moments are held in their order, which a real crystal may have lost at 300 K. Another order, even of nearly the same energy, can halve or double a heavy mass.", "Values are capped at 50 mₑ. A heavier mass is only rough, and the interpolation's noise can make it far too light.", "These masses can depend strongly on the U, and with the same U two codes differed by a quarter in one of our tests. Real carriers in such a crystal may hop as small polarons, which are left out.", "Coordinates of k are in the reciprocal axes of the conventional cell.", "The remaining notes are on the crystal's structure and ground state.", "In our tests on five chlorides and bromides, the gap in r²SCAN with a U was up to 1.5 eV too narrow. We have tested no fluoride, whose gap may be several eV too narrow.", "r²SCAN+U can choose the wrong magnetic order, or give one to a crystal that really has none."], "caution": "Some of these results are doubtful; see the notes after them.", "values": {"electron_mass_mₑ": "over 50", "electron_masses_by_direction_mₑ": {"in the ab plane": "over 50", "along c": "over 50"}, "electron_density_of_states_mass_mₑ": 37, "effective_density_of_conduction_states_at_300_K_per_cm3": 5.7e+21, "conduction_bottom_at": "M", "distance_to_the_next_conduction_band_of_its_spin_eV": 0.0, "distance_to_the_conduction_bottom_of_the_other_spin_eV": 0.47, "hole_mass_mₑ": "over 50", "hole_masses_by_direction_mₑ": {"in the ab plane": "over 50", "along c": "over 50"}, "hole_density_of_states_mass_mₑ": 34, "effective_density_of_valence_states_at_300_K_per_cm3": 5e+21, "valence_top_at": "M", "distance_to_the_next_valence_band_of_its_spin_eV": 0.0, "distance_to_the_valence_top_of_the_other_spin_eV": 0.73}, "structure": {"cell": {"a": 5.31, "c": 10.403}, "sites": [["Sr", "2b", 0, 0, 0], ["Ni", "2c", "1/3", "2/3", 0.25], ["Co", "2d", "2/3", "1/3", 0.25], ["F", "12i", 0.0049, 0.363, 0.1441]], "relaxed_in": "r²SCAN+U (U = 2.4 eV on Ni and 2.3 eV on Co)", "starting_structure": "a calculated one from the Alexandria database"}, "ground_state": {"method": "r²SCAN+U", "program": "dft", "energy_above_hull_meV_per_atom": 21, "magnetic_order": "ferromagnetic", "kind_of_order_is_decided_in_this_method": false}, "notes_on_the_results": {"notes": ["Electrons, whose edge lies at M: 550 mₑ in the ab plane and 1000 along c, with a harmonic mean of 650. Their density-of-states mass, that of one band with both spins which would hold as many carriers as all their valleys do, is 37.1 mₑ. At the edge's own wavevector, the next band of its spin lies 0.01 eV higher. Among the states within 0.1 eV of the edge, that vertical distance falls to zero. The other spin's edge lies about 0.47 eV higher.", "Holes, whose edge lies at M: 160 mₑ in the ab plane and 120 along c, with a harmonic mean of 140. Their density-of-states mass, that of one band with both spins which would hold as many carriers as all their valleys do, is 34.3 mₑ. At the edge's own wavevector, the next band of its spin lies 0.03 eV lower. Among the states within 0.1 eV of the edge, that vertical distance falls to zero. The other spin's edge lies about 0.73 eV lower.", "HSE06 puts the conduction bottom near k = (0.66, −0.31, 0.15), so the electrons' masses may differ from these.", "HSE06 puts the valence top near k = (0.66, −0.31, 0.15), so the holes' masses may differ from these.", "The interpolation failed our checks on a uniform k-mesh of 256 points, so these masses are from one of 600, with any finer points near the band edges.", "The remaining notes are on the crystal's structure and ground state.", "The magnetic order is undecided, since the lowest states are too close to rank with confidence."], "on_the_method": {"known_error": "We have no test on magnets or on bands as narrow as its electrons' and holes', whose masses depend strongly on the functional and the U, and whose real carriers often hop as small polarons."}}, "run_times": {"this_property": ["r²SCAN+U single point with band energies, 10 runs (18 atoms, 196 k-points, spin-polarised): from 13 s (bands at 1 k-point) to 57 s (bands at 320 k-points) on 16 vCPUs (AMD EPYC), summing to 4.9 min.", "BoltzTraP2, band interpolation and Boltzmann transport, 2 runs (18 atoms, 11 bands): 5 s (38 irreducible k-points) and 5 s (131 irreducible k-points) on 4 vCPUs (Intel Xeon).", "Together these used 79 vCPU-minutes."]}}